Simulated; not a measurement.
{"formula": "ZrRh5As", "space_group": "P4/mmm", "property": "orbital make-up of the electronic states", "method": {"name": "r²SCAN, with Löwdin's projections of the states", "program": "our DFT code", "known_error": "In our tests on 61 crystals, our DFT code and VASP agreed within 0.05 eV on a centre and 1 point on a share nine times in ten, but another choice of orbitals often changes a share by 10 to 60% of itself, and typically moves a centre by 0.1 eV, or by 0.3 for an early metal's d and 0.7 for a metal's p."}, "notes": ["Our DFT code projects the states on free atoms' orbitals, made orthogonal by Löwdin's method, and our own script averages over energy, so counts and shares are approximate.", "A shell's centre is the mean energy of the middle 80% of its filled states, over all its element's atoms, and its marks are the means around their 10% and 90% points. Its count includes its share of the bonds, so a formally empty shell has one too.", "Energies are from the Fermi level, and states are counted down to −12 eV, or −17 for Zr 4d, As 4s and As 4p. A shell may have gaps between its marks, so its centre is a mean and needn't be a level. Weight in a distant band can pull a mark far out, and the centre too.", "Densities of states are of both spins, and are converged to about 5%, except beside narrow peaks and in dips. Those at the Fermi level are averaged over about 0.1 eV, so beside a steep edge they take in its tail.", "The rest of the states lies in shells that aren't named, such as most elements' outer s, or in no orbital, as between the atoms. Most metals' empty p shells aren't projected on, so their neighbours' counts and shares take in part of that weight."], "values": {"filled_shells": {"Zr 4d": {"electrons_per_atom": 2.9, "centre_eV": -2.66, "lower_mark_eV": -4.5, "upper_mark_eV": -0.6}, "Rh 4d": {"electrons_per_atom": 8.2, "centre_eV": -2.48, "lower_mark_eV": -4.6, "upper_mark_eV": -0.7}, "As 4s": {"electrons_per_atom": 1.5, "centre_eV": -12.5, "lower_mark_eV": -12.9, "upper_mark_eV": -7.2}, "As 4p": {"electrons_per_atom": 3.4, "centre_eV": -4.97, "lower_mark_eV": -6.3, "upper_mark_eV": -1.3}}, "states_at_the_fermi_level_per_eV_per_atom": 0.64, "mean_states_per_eV_per_atom_in_ranges_from_the_fermi_level": {"−1.5 to 0 eV": 1.24, "−0.3 to 0 eV": 0.7, "0 to 0.3 eV": 0.77, "0 to 1.5 eV": 0.38}, "shares_at_the_fermi_level_percent": {"Rh 4d": 78, "Zr 4d": 5, "As 4p": 3, "As 4s": 1, "the rest": 12}, "states_at_the_fermi_level_per_eV_per_atom_of_its_element": {"Zr 4d": 0.23, "Rh 4d": 0.7, "As 4s": 0.063, "As 4p": 0.14}}, "structure": {"cell": {"a": 3.962, "c": 6.838}, "sites": [["Zr", "1a", 0, 0, 0], ["Rh", "1c", 0.5, 0.5, 0], ["Rh", "4i", 0, 0.5, 0.287], ["As", "1d", 0.5, 0.5, 0.5]], "relaxed_in": "r²SCAN", "starting_structure": "a calculated one from the Alexandria database"}, "ground_state": {"method": "r²SCAN", "program": "our DFT code", "energy_above_hull_meV_per_atom": 26, "magnetic_order": "none"}, "notes_on_the_results": {"notes": ["Within 1.5 eV of the Fermi level the density of states, per eV and atom and averaged over about 0.1 eV, is highest (1.83) at the lower end of that range. Within 1.5 eV of the Fermi level it is lowest (0.095) at +1.25 eV."]}, "run_times": {"this_property": ["Our DFT code, r²SCAN single point with density of states (7 atoms, 405 k-points, 2,890-point k-mesh for the density of states): 78 s on 4 vCPUs (Intel Xeon)."]}}